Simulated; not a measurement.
{"formula": "Pd3Ag2S", "space_group": "P4_132", "property": "shifts of the vibrations at Γ with pressure", "method": {"name": "harmonic modes at Γ, from force constants by perturbation theory in r²SCAN, in cells with 2% less and more volume, with the shape and atoms relaxed", "program": "The DFT code, with our own scripts for the modes and their slopes", "known_error": "In our only test on a metal, Sb, the slope was nearly twice the measured one, while in 14 insulators without moments, half of 62 measured slopes, all under 10 cm⁻¹ per GPa, were met within 0.4."}, "notes": ["A Grüneisen parameter is −d ln ν/d ln V, and a slope is that times the frequency over the bulk modulus, both at zero pressure and 0 K.", "Under 50 cm⁻¹ neither a Grüneisen parameter nor a slope counts as a value, since a small error in the forces can change them much.", "In our tests, two codes' Grüneisen parameters differed by up to 0.15 for lines above 170 cm⁻¹, and mostly by up to 0.4 for those from 90 to 150, and none under 90 was compared. For a line near 90 cm⁻¹ that pressure softens fast, they were −5.9 and −4.4.", "In our tests on 20 non-magnetic metals in r²SCAN, 1.5 times the k-points along each axis changed the highest line's Grüneisen parameter by 3% or less in 18, and by 10 and 14% in the other two.", "The k-points can move a metal's low modes far: in our tests a denser mesh raised one by half in one metal, and made a large imaginary one real in another."], "caution": "Some of these results are doubtful; see the notes after them.", "values": {"highest_mode_slope_cm-1_per_GPa": 6.4, "highest_mode_gruneisen_parameter": 2.01, "least_gruneisen_parameter_of_modes_from_50_cm-1": 0.6, "modes": [{"frequency_cm-1": 48, "symmetry": "E", "allowed_in": "Raman", "gruneisen_parameter": null, "slope_cm-1_per_GPa": null, "kinetic_energy_and_motion": "Ag 86%"}, {"frequency_cm-1": 51, "symmetry": "T1", "allowed_in": "infrared", "gruneisen_parameter": 3.2, "slope_cm-1_per_GPa": 1.3, "kinetic_energy_and_motion": "Ag 58%, Pd 36%"}, {"frequency_cm-1": 57, "symmetry": "T2", "allowed_in": "Raman", "gruneisen_parameter": 3.1, "slope_cm-1_per_GPa": 1.4, "kinetic_energy_and_motion": "Pd 73%, Ag 27%"}, {"frequency_cm-1": 61, "symmetry": "T1", "allowed_in": "infrared", "gruneisen_parameter": 2.2, "slope_cm-1_per_GPa": 1.1, "kinetic_energy_and_motion": "Pd 54%, Ag 39%"}, {"frequency_cm-1": 62, "symmetry": "A2", "allowed_in": "neither Raman nor infrared", "gruneisen_parameter": 2.8, "slope_cm-1_per_GPa": 1.4, "kinetic_energy_and_motion": "Pd 81%"}, {"frequency_cm-1": 63, "symmetry": "E", "allowed_in": "Raman", "gruneisen_parameter": 1.7, "slope_cm-1_per_GPa": 0.9, "kinetic_energy_and_motion": "Pd 85%"}, {"frequency_cm-1": 66, "symmetry": "A1", "allowed_in": "Raman", "gruneisen_parameter": 0.6, "slope_cm-1_per_GPa": 0.3, "kinetic_energy_and_motion": "Ag 57%, Pd 43%"}, {"frequency_cm-1": 68, "symmetry": "T2", "allowed_in": "Raman", "gruneisen_parameter": 3.7, "slope_cm-1_per_GPa": 2.1, "kinetic_energy_and_motion": "Pd 99%"}, {"frequency_cm-1": 75, "symmetry": "T1", "allowed_in": "infrared", "gruneisen_parameter": 3.1, "slope_cm-1_per_GPa": 1.9, "kinetic_energy_and_motion": "Pd 80%"}, {"frequency_cm-1": 80, "symmetry": "A2", "allowed_in": "neither Raman nor infrared", "gruneisen_parameter": 3.8, "slope_cm-1_per_GPa": 2.5, "kinetic_energy_and_motion": "Ag 78%, Pd 17%"}, {"frequency_cm-1": 83, "symmetry": "E", "allowed_in": "Raman", "gruneisen_parameter": 4.7, "slope_cm-1_per_GPa": 3.2, "kinetic_energy_and_motion": "Pd 95%"}, {"frequency_cm-1": 84, "symmetry": "T2", "allowed_in": "Raman", "gruneisen_parameter": 3.0, "slope_cm-1_per_GPa": 2.0, "kinetic_energy_and_motion": "Ag 61%, Pd 39%"}, {"frequency_cm-1": 87, "symmetry": "T1", "allowed_in": "infrared", "gruneisen_parameter": 3.4, "slope_cm-1_per_GPa": 2.4, "kinetic_energy_and_motion": "Pd 63%, Ag 37%"}, {"frequency_cm-1": 97, "symmetry": "T2", "allowed_in": "Raman", "gruneisen_parameter": 2.4, "slope_cm-1_per_GPa": 1.8, "kinetic_energy_and_motion": "Pd 81%, Ag 18%"}, {"frequency_cm-1": 97, "symmetry": "A2", "allowed_in": "neither Raman nor infrared", "gruneisen_parameter": 4.0, "slope_cm-1_per_GPa": 3.1, "kinetic_energy_and_motion": "Pd 77%, S 16%"}, {"frequency_cm-1": 107, "symmetry": "T1", "allowed_in": "infrared", "gruneisen_parameter": 3.8, "slope_cm-1_per_GPa": 3.2, "kinetic_energy_and_motion": "Pd 64%, Ag 35%"}, {"frequency_cm-1": 119, "symmetry": "T1", "allowed_in": "infrared", "gruneisen_parameter": 3.1, "slope_cm-1_per_GPa": 2.9, "kinetic_energy_and_motion": "Ag 80%, Pd 19%"}, {"frequency_cm-1": 126, "symmetry": "A1", "allowed_in": "Raman", "gruneisen_parameter": 3.2, "slope_cm-1_per_GPa": 3.2, "kinetic_energy_and_motion": "Pd 57%, Ag 43%"}, {"frequency_cm-1": 133, "symmetry": "T2", "allowed_in": "Raman", "gruneisen_parameter": 2.2, "slope_cm-1_per_GPa": 2.3, "kinetic_energy_and_motion": "Ag 96%"}, {"frequency_cm-1": 133, "symmetry": "E", "allowed_in": "Raman", "gruneisen_parameter": 2.2, "slope_cm-1_per_GPa": 2.3, "kinetic_energy_and_motion": "Pd 85%"}, {"frequency_cm-1": 154, "symmetry": "T2", "allowed_in": "Raman", "gruneisen_parameter": 2.1, "slope_cm-1_per_GPa": 2.6, "kinetic_energy_and_motion": "Ag 92%"}, {"frequency_cm-1": 157, "symmetry": "E", "allowed_in": "Raman", "gruneisen_parameter": 2.1, "slope_cm-1_per_GPa": 2.7, "kinetic_energy_and_motion": "Ag 93%"}, {"frequency_cm-1": 162, "symmetry": "T1", "allowed_in": "infrared", "gruneisen_parameter": 2.1, "slope_cm-1_per_GPa": 2.7, "kinetic_energy_and_motion": "Pd 97%"}, {"frequency_cm-1": 171, "symmetry": "T2", "allowed_in": "Raman", "gruneisen_parameter": 2.44, "slope_cm-1_per_GPa": 3.4, "kinetic_energy_and_motion": "Pd 92%"}, {"frequency_cm-1": 326, "symmetry": "E", "allowed_in": "Raman", "gruneisen_parameter": 1.31, "slope_cm-1_per_GPa": 3.4, "kinetic_energy_and_motion": "S 86%; stretches Pd–S"}, {"frequency_cm-1": 331, "symmetry": "T1", "allowed_in": "infrared", "gruneisen_parameter": 1.42, "slope_cm-1_per_GPa": 3.8, "kinetic_energy_and_motion": "S 76%, Pd 24%; stretches Pd–S"}, {"frequency_cm-1": 347, "symmetry": "T2", "allowed_in": "Raman", "gruneisen_parameter": 1.21, "slope_cm-1_per_GPa": 3.4, "kinetic_energy_and_motion": "S 94%; stretches Pd–S"}, {"frequency_cm-1": 380, "symmetry": "A2", "allowed_in": "neither Raman nor infrared", "gruneisen_parameter": 2.2, "slope_cm-1_per_GPa": 6.7, "kinetic_energy_and_motion": "S 75%, Pd 25%; stretches Pd–S"}, {"frequency_cm-1": 396, "symmetry": "T1", "allowed_in": "infrared", "gruneisen_parameter": 2.01, "slope_cm-1_per_GPa": 6.4, "kinetic_energy_and_motion": "S 94%; stretches Pd–S"}], "bulk_modulus_GPa": 124}, "structure": {"cell": {"a": 7.284}, "sites": [["Pd", "12d", 0.125, 0.1946, 0.4446], ["Ag", "8c", 0.0586, 0.0586, 0.0586], ["S", "4a", 0.375, 0.375, 0.375]], "relaxed_in": "r²SCAN", "starting_structure": "a calculated one from the Materials Cloud three-dimensional crystals database, as copied in the data set Massive Atomic Diversity"}, "ground_state": {"method": "r²SCAN", "program": "dft", "energy_above_hull_meV_per_atom": 0, "magnetic_order": "none"}, "notes_on_the_results": {"notes": ["If it's really a metal, free electrons largely hide the infrared lines.", "A separate calculation of its harmonic spectrum, by frozen waves, found no imaginary mode at its own wavevectors."]}, "run_times": {"this_property": ["r²SCAN relaxation in a fixed cell, 3 runs (24 atoms, 256 k-points, 3 steps): 30 to 34 s each on 16 vCPUs (AMD EPYC), summing to 96 s.", "r²SCAN DFPT Γ-point phonons with their ground state, 3 runs (24 atoms, 256 k-points): 52 to 82 min each on 16 vCPUs (AMD EPYC), summing to 3.3 h.", "Together these used 53 vCPU-hours."]}}